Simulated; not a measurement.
{"formula": "TmAu3", "space_group": "Pmmn", "property": "a structure, formation energy and energy above competing phases from up to four learned potentials", "method": {"name": "a look by learned potentials, starting from the crystal as relaxed in r²SCAN", "program": "UPET 0.3.1; MACE 0.3.16; ASE 3.30", "run_in": "the learned potential PET-OMat", "as_run": ["Learned potentials relaxed the crystal again, with its symmetry kept, so the structure and all values here come from their relaxations and not from DFT's. They give no moments and no gap. This is PET-OMat's structure."], "in_general": "Up to four learned potentials, and not DFT, relax the crystal, its elements and its likeliest competing phases: PET-MAD 1.6 and PET-OMATPES, which learned r²SCAN, and PET-OMat and MACE-MPA-0, which learned PBE. The first that suits it gives the values. None has dispersion or tells magnetic orders apart. For nine in ten dense, nonmagnetic crystals, volume was within 1% of r²SCAN's, and energy above competing phases within 25 meV per atom. ASE relaxes each structure, and our own scripts compare their energies. A gas is taken as a solid, with a fixed correction to r²SCAN's gas in the potentials that learned that functional.", "caveats": ["PET-OMat learned PBE, so this tool's usual accuracy against r²SCAN doesn't hold here. In our tests its volumes were typically 2% larger than r²SCAN's, and its formation energies up to 0.3 eV per atom higher, though most of that cancelled in the energy above competing phases.", "Our PAW files hold the 4f electrons of Tm in the core, as those of a trivalent ion, so its 4f moments and levels are left out unless a method treats that shell by name."]}, "notes": ["potential | learned from | space group | volume (Å³ per atom) | formation energy (eV per atom) | height above the lowest mixture (meV per atom) | height above the formula's lowest other listed structure (meV per atom)", "PET-MAD is left out, since it didn't learn Tm soundly. PET-OMATPES is left out, since it learned Tm with 4f in the valence, where our DFT holds it in the core.", "PET-OMat learned PBE, so this tool's usual accuracy against r²SCAN doesn't hold here. In our tests its volumes were typically 2% larger than r²SCAN's, and its formation energies up to 0.3 eV per atom higher, though most of that cancelled in the energy above competing phases.", "Fixed settings of the potentials' relaxations of a crystal and its competing phases, unless a run says otherwise: BFGS moves the atoms and the cell together, in steps of up to 0.15 Å, until the forces are under 0.003 eV/Å or ten energies in a row lie within 0.04 meV per atom. It stops after 300 steps, or fewer in a cell of over 20 atoms, and has then settled only if its energy moved by under 2 meV per atom in the last fifth of those steps."], "structure": {"origin_choice": 2, "cell": {"a": 4.966, "b": 6.07, "c": 5.083}, "sites": [["Tm", "2a", 0.25, 0.25, 0.1557], ["Au", "2b", 0.25, 0.75, 0.1633], ["Au", "4e", 0.25, 0.5054, 0.6614]], "relaxed_in": "r²SCAN", "starting_structure": "a calculated one from the Materials Project"}, "values": {"volume_in_a_learned_potential_at_its_own_relaxed_structure_in_Å³_per_atom": 19.64, "formation_energy_in_a_learned_potential_at_its_own_relaxed_structures_in_eV_per_atom": -0.745, "energy_above_competing_phases_in_a_learned_potential_at_its_own_relaxed_structures_in_meV_per_atom": -16}, "notes_on_the_results": {"notes": ["Learned potentials relaxed the crystal again, with its symmetry kept, so the structure and all values here come from their relaxations and not from DFT's. They give no moments and no gap. This is PET-OMat's structure.", "Relaxed TmAu₃: space group Pmmn, 8 atoms in the primitive cell, 19.64 Å³ per atom, 16.06 g/cm³", "{\"group\": \"Pmmn\", \"origin\": 2, \"cell\": {\"a\": 4.985, \"b\": 6.12, \"c\": 5.149}, \"sites\": [[\"Tm\", \"2a\", 0.25, 0.25, 0.1576], [\"Au\", \"2b\", 0.25, 0.75, 0.1673], [\"Au\", \"4e\", 0.25, 0.5044, 0.6633]]}", "Neighbours: Tm has 12 Au at 2.98 to 3.06 Å [anticuboctahedron]. Au1 has 8 Au (2 at 2.96, 2 at 3.00 and 4 at 3.07 Å) and 4 Tm (2 at 3.00 and 2 at 3.06 Å) [anticuboctahedron]. Au2 has 8 Au at 2.96 to 3.11 Å and 4 Tm (1 at 2.98, 1 at 3.03 and 2 at 3.05 Å) [anticuboctahedron].", "PET-OMat | PBE | Pmmn | 19.64 | −0.745 | −16 | −42", "MACE-MPA-0 | PBE | Pmmn | 19.67 | −0.727 | −28 | −35", "Each potential's energies are on its own scale. It relaxed the elements too, and the listed phases that were likeliest to compete: 2 compounds of other formulas and one other structure of this formula. In PET-OMat the energy above these competing phases is −16 meV per atom, which is the height above the mixture.", "In each potential, the lowest mixture is 62% TmAu₄ (from the Materials Project, space group I4/m) and 38% TmAu₂ (from the Materials Project, space group I4/mmm), by atoms. In each potential, the formula's lowest other listed structure is TmAu₃ (structure by analogy, space group P6_3/mmc, relaxed from Cmcm).", "Relaxing the crystal took 10 steps in PET-OMat and 13 steps in MACE-MPA-0."]}, "run_times": {"this_calculation": ["The learned potentials MACE-MPA-0 and PET-OMat, relaxation in each, 7 runs: from 9 s (2 atoms) to 14 s (8 atoms) on 4 vCPUs, summing to 80 s.", "The learned potentials MACE-MPA-0, PET-MAD, PET-OMat and PET-OMATPES, relaxation in each (1 atom): 28 s on 4 vCPUs (AMD EPYC).", "Together these used 7.2 vCPU-minutes."]}}